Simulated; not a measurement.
{"formula": "Sr2Cu(PO4)2", "space_group": "C2/m", "property": "magnetic ground state among collinear orders", "method": {"name": "r²SCAN", "program": "dft", "known_error": "On insulators without a U in our tests, it told rightly whether a magnet has a net moment or is an antiferromagnet in 124 of 135, missed measured ordered moments by 0.4 μB on average, and gave an order to 9 of 22 that really have none. Its competing phases and elements may have used any of our builds. Put on one zero, their energies agreed within 0.13 meV per atom in nine of ten, but about one magnetic run in fifty ended in another state."}, "notes": ["The moments are spins alone, and a site's is that within a sphere whose radius is about 0.4 of its atom's shortest bond.", "A label such as O3 counts that element's sites, in the structure's order."], "caution": "Some of these results are doubtful; see the notes after them.", "structure": {"cell": {"a": 11.536, "b": 5.079, "c": 6.578, "beta": 106.5}, "sites": [["Sr", "4i", 0.3286, 0, 0.2839], ["Cu", "2a", 0, 0, 0], ["P", "4i", 0.3577, 0, 0.7914], ["O", "4i", 0.229, 0, 0.64], ["O", "4i", 0.4511, 0, 0.6696], ["O", "8j", 0.13, 0.2548, 0.0608]], "relaxed_in": "r²SCAN", "starting_structure": "a calculated one from the Open Quantum Materials Database"}, "values": {"magnetic_order": "antiferromagnetic", "kind_of_order_is_decided_in_this_method": true, "net_moment_μB_per_formula_unit": 0.0, "site_moments_μB": {"Cu": [0.68, -0.68], "O3": [0.05, -0.05]}, "list_of_orders": [{"order": "the ground state's order (spins opposed in all of the Cu–Cu pairs at 5.08 Å, half at 6.30 Å and none at 6.58 Å)", "energy_meV_per_magnetic_atom": -16.0}, {"order": "spins opposed in all of the Cu–Cu pairs at 5.08 Å, half at 6.30 Å and all at 6.58 Å", "energy_meV_per_magnetic_atom": -16.0}, {"order": "spins opposed in none of the Cu–Cu pairs at 5.08 Å, all at 6.30 Å and none at 6.58 Å", "energy_meV_per_magnetic_atom": -0.3}, {"order": "spins opposed in none of the Cu–Cu pairs at 5.08 Å, all at 6.30 Å and all at 6.58 Å", "energy_meV_per_magnetic_atom": -0.3}, {"order": "parallel spins", "energy_meV_per_magnetic_atom": 0}]}, "ground_state": {"method": "r²SCAN", "program": "dft", "energy_above_hull_meV_per_atom": 0}, "notes_on_the_results": {"notes": ["By their coarse meshes of k-points, the list's energies can be several meV off.", "The crystal's relaxation began in space group P-1 with 13 atoms in the primitive cell, and ended within 0.03 Å of the higher symmetry of space group C2/m.", "Spins are opposed in all of the Cu–Cu pairs at 5.08 Å and in half at 6.30 Å. The spins form alternating (1 −1 0) layers, 4.6 Å apart.", "This is the lowest state found from seven collinear starts. The list's distances and energies, per Cu, are from rougher runs with fewer k-points, on the structure relaxed from parallel spins. With the two compared states relaxed and with the full k-points, this state lies 16.2 meV per Cu below parallel spins. The list leaves out further states, from 0.0 up.", "Without a U, the gap in r²SCAN of a compound with moments on an open d shell can be several times too narrow."]}}